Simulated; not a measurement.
{"property": "adsorption energy", "adsorbate": "ZrCp(NMe2)3", "adsorbate_name": "(cyclopentadienyl)tris(dimethylamido)zirconium", "adsorbate_formula": "C11H23N3Zr", "surface": "θ-TaN(0001), with a full layer of NH in the places of the next N", "series": ["Adsorption of ZrCp(NMe2)3 on NHx-ended nitrides, changing the nitride"], "definition": "The energy of the slab with one adsorbate, less those of the relaxed clean slab and the free adsorbate, so that a negative one means binding. It has no zero-point, thermal or spin–orbit term.", "method": "Plane-wave PAW DFT, with a dipole correction and Gaussian smearing of 0.2 eV, extrapolated to none. r²SCAN+rVV10 relaxed the slabs at a cutoff of 570 eV with a shifted 2×2 mesh, and their energies are single points with a shifted 3×3 mesh. rev-vdW-DF2 and vdW-DF2 each relaxed the lowest structure and its references again, with no search of its own (so a looser form may be lower in it) and with the slab scaled to its own lattice, at 510 eV (570 for vdW-DF2). The free adsorbate is in a box, at Γ with 0.01 eV of smearing, relaxed from a conformer that the learned potential OrbMol chose. The DFT code's cutoffs are the middle of a smooth edge, and its single points have its search for lower electronic states. The slab's runs have no spin.", "slab": "The slab was cut from the bulk crystal, with 7 atomic layers, and Ta outermost on both sides. The lowest 3 are held at the bulk's places. Its cell has 48 Ta, 48 N and 12 H, and one adsorbate on one side, which is 1.12 per nm².", "search": "The learned potential PET-MAD with D3 and another learned potential proposed poses from 240 starts and 48 further moves. DFT took a few steps in 14 trials, and went on to relax 4. The search was for the whole molecule, and didn't look for its reactions, whose products may lie much lower. A further search with PET-MAD, from 80 more starts, let the molecule's ligands slip on its metal, and DFT's trials include its best whole poses. Starts were put in contact, so a barrier may lie between the gas and a structure here.", "known_errors": "This sort of face wasn't checked against measurements. On others r²SCAN+rVV10 mostly bound small adsorbates too strongly, with mean errors of 23% for atoms, radicals and CO on bare metals, 31% for other molecules there and 41% on bare conducting compounds. Against the RPA on its own structures, on Cu, Ru, Mo and TiN, r²SCAN+rVV10 bound molecules more strongly by 0.42 eV on average (44%, in 38 cases), and atoms and radicals by 0.45 eV (12%, in 17). rev-vdW-DF2 did so by 21% and 13%. In 70 random cases, two searches that were at least as thorough as this one differed by over 0.05 eV in five (by up to 1.2 eV, or about 50%), and in a sixth only one of them found a minimum with the molecule whole. So a lower structure is missed in a few per cent or more. In 25 cases, 1.3 to 2 times the area moved the energy by 0.02 eV on average (1%), and 0.19 at most. On ten metallic faces two more held layers moved CO's and O's energies by 0.06 eV on average (2%), and by 0.13 at most.", "notes": ["θ-TaN has the structure of WC, and isn't the usual hexagonal phase, ε. Barrier films are mostly cubic or amorphous. The full, ordered layer is an idealised ending."], "adsorption_energy_eV": {"r²SCAN+rVV10": -1.0, "rev-vdW-DF2": -0.83, "vdW-DF2": -0.85}, "agreement": "The 3 functionals agree on the sign. They span 0.17 eV, or 17% of r²SCAN+rVV10's value.", "log10_of_the_desorption_rate_per_s": {"about": "Only an estimate, which takes the binding energy for the barrier. Its prefactor of 1e16 per second is assumed, and could be off by two or three powers of ten. Each 0.1 eV of error in the energy is about another, and r²SCAN+rVV10 mostly binds too strongly, so the true rate is probably higher, and may lie outside the range. A reaction may come first.", "150 °C": {"r²SCAN+rVV10": 4, "range_over_the_functionals": [4, 6]}, "300 °C": {"r²SCAN+rVV10": 7, "range_over_the_functionals": [7, 9]}}, "in_r²SCAN+rVV10": {"geometry": {"about": "A bond here is a distance within 0.4 Å of the sum of two covalent radii, or 0.3 Å with H.", "binding": "No atom of it is within bonding distance of the surface, and it has no ordinary hydrogen bond.", "pair_that_comes_nearest_to_a_bond_ang": {"adsorbate H to surface H": 2.02}, "height_of_its_lowest_C_over_the_outermost_N_ang": 3.14, "its_most_changed_bonds_free_and_adsorbed_ang": {"Zr–C": [[2.567, 2.519], [2.585, 2.546], [2.561, 2.588], [2.588, 2.591]], "Zr–N": [[2.061, 2.09], [2.061, 2.067], [2.073, 2.077]], "C–H": [[1.089, 1.104], [1.101, 1.091], [1.1, 1.092], [1.095, 1.102]]}, "largest_move_in_the_slab_but_for_H_ang": {"N": 0.01}, "shortest_distance_to_its_periodic_images_ang": 3.28}, "parts_of_the_energy_eV": {"straining_the_slab": 0.03, "straining_the_adsorbate": 0.08, "between_its_periodic_images_without_the_slab": -0.09, "joining_the_two_in_those_shapes": -1.02}, "rVV10's_term_within_the_whole_eV": -0.84, "bader_charges_e": {"net_on_the_adsorbate's_atoms": 0.01}, "dipole_of_the_free_adsorbate_debye": 0.41, "work_function_clean_and_covered_eV": [2.97, 2.96], "structure": {"about": "In Å, from the slab's nearest atom, with z along the outward normal.", "cell_ang": [[10.15, 0.0, 0.0], [-5.075, 8.79, 0.0], [0.0, 0.0, 35.0]], "adsorbate": ["Zr 3.56 -3.07 3.25", "C 1.49 -4.30 2.28", "C 1.15 -3.84 3.58", "C 1.95 -4.54 4.51", "C 2.79 -5.43 3.79", "C 2.50 -5.28 2.41", "H 1.07 -3.96 1.34", "H 0.42 -3.09 3.81", "H 1.93 -4.42 5.58", "H 3.53 -6.09 4.22", "H 2.98 -5.80 1.60", "C 3.68 -0.08 2.71", "N 2.83 -1.24 2.55", "C 1.51 -0.79 2.13", "H 4.65 -0.35 3.15", "H 3.87 0.43 1.75", "H 3.22 0.66 3.39", "H 0.86 -1.63 1.87", "H 1.58 -0.13 1.25", "H 1.02 -0.21 2.93", "C 6.38 -2.75 2.28", "N 5.36 -3.77 2.50", "C 5.96 -5.08 2.39", "H 7.17 -2.79 3.04", "H 6.85 -2.87 1.29", "H 5.94 -1.74 2.30", "H 6.45 -5.23 1.42", "H 6.74 -5.23 3.16", "H 5.21 -5.87 2.51", "C 3.49 -1.54 5.91", "N 4.29 -2.40 5.06", "C 5.37 -3.00 5.81", "H 4.09 -0.72 6.32", "H 3.05 -2.08 6.76", "H 2.66 -1.10 5.34", "H 6.03 -2.22 6.24", "H 5.02 -3.61 6.65", "H 5.98 -3.63 5.16"], "nearest_atoms_of_the_slab": ["H 0.00 0.00 0.00", "H -0.01 -2.88 0.00", "H 5.10 -5.85 0.00", "H 7.71 -4.41 0.01", "H 7.68 -1.43 0.00", "H 2.67 -4.36 -0.01", "H 2.67 -1.51 0.01", "H 5.07 -2.98 0.00", "H 5.14 -0.03 0.00", "H 2.57 -7.37 0.01", "H 2.60 1.48 0.01", "H 0.05 -5.88 0.01", "N 0.04 -0.01 -1.01", "N 0.04 -2.94 -1.01", "N 7.67 -1.47 -1.01", "N 2.60 -1.48 -1.00", "N 7.67 -4.40 -1.00", "N 2.60 -4.40 -1.01", "N 5.12 -5.87 -1.01", "N 5.12 -2.94 -1.01", "N 2.59 1.46 -1.00", "N 2.59 -7.34 -1.01", "N 5.13 -0.01 -1.01", "N 0.05 -5.87 -1.00", "Ta 1.74 -0.02 -2.23", "Ta 6.82 -2.94 -2.23", "Ta 6.82 -5.87 -2.24", "Ta 1.74 -2.94 -2.24"]}}, "as_the_other_functionals_relaxed_it": {"rev-vdW-DF2": {"lattice_longer_by_percent": 0.3, "distance_from_its_H_to_H_ang": 2.04}, "vdW-DF2": {"lattice_longer_by_percent": 2.7, "distance_from_its_H_to_H_ang": 2.1}}, "orbital_levels_from_the_vacuum_eV": {"about": "An empty level within 1.2 eV of the vacuum is left out.", "r²SCAN+rVV10": {"free_adsorbate": {"highest_filled": -4.51}}}, "runs_below": "They are those on the slab with its adsorbate, and any that ran out of memory. The references' had like inputs, and are left out with their warnings. The first steps were stopped after six on purpose, which the DFT code can call a failure.", "run_times": ["run in the DFT code that needed more memory, 2 runs: 65 to 1,503 s each on 8 vCPUs (AMD EPYC).", "relaxations with a learned potential, and not DFT (146 atoms): 64 s on one shared H100.", "search for poses with the learned potential PET-MAD-S 1.6.0 and D3, 2 runs (146 atoms): 2,090 to 2,388 s each on 16 vCPUs (AMD EPYC, Intel Xeon).", "r²SCAN+rVV10 first steps from several poses in the DFT code, 4 runs (146 atoms): 715 to 3,810 s each on 8 vCPUs (AMD EPYC, Intel Xeon).", "r²SCAN+rVV10 relaxation, 6 runs (146 atoms): 133 to 859 s each on 8 vCPUs (AMD EPYC, Intel Xeon).", "r²SCAN+rVV10 single point, 3 runs (146 atoms): 742 to 1,862 s each on 16 vCPUs (Intel Xeon).", "rev-vdW-DF2 relaxation (146 atoms): 1,073 s on 8 vCPUs (AMD EPYC).", "rev-vdW-DF2 single point (146 atoms): 135 s on 16 vCPUs (AMD EPYC).", "vdW-DF2 relaxation (146 atoms): 1,610 s on 8 vCPUs (Intel Xeon).", "vdW-DF2 single point (146 atoms): 161 s on 16 vCPUs (AMD EPYC)."]}